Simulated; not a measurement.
{"formula": "Fe3Sn2", "space_group": "R-3m", "property": "relaxed structure and ground state", "method": {"name": "PBEsol", "program": "dft", "in_general": "The crystal is relaxed with density functional theory in a plane-wave PAW code, using PBEsol, a GGA functional, with spin. DFT starts from a learned potential's guess (PET-MAD or PET-OMat) where that lies near the starting structure, and from the starting structure too where the guess goes far. A few collinear magnetic orders are tried wherever a moment survives, and the relaxation keeps the starting symmetry unless such an order lowers it. All this is at 0 K, for perfectly ordered crystals, without zero-point energy, spin–orbit coupling, a Hubbard U or long-range dispersion forces."}, "values": {"volume_Å3_per_atom": 15.44, "density_g_per_cm3": 8.71, "formation_energy_eV_per_atom": -0.008, "band_gap_eV": 0.0, "magnetic_order": "ferromagnetic", "net_spin_moment_μB_per_formula_unit": 5.97, "largest_atomic_spin_moment_μB": 2.07}, "structure": {"cell": {"a": 5.246, "c": 19.439}, "sites": [["Fe", "18h", 0.1599, 0.8401, 0.4471], ["Sn", "6c", 0, 0, 0.1048], ["Sn", "6c", 0, 0, 0.3309]], "relaxed_in": "PBEsol", "starting_structure": "a calculated one from the Materials Project", "before_relaxation": {"space_group": "R-3m", "cell": {"a": 5.327, "c": 20.003}, "sites": [["Fe", "18h", 0.1595, 0.8405, 0.4469], ["Sn", "6c", 0, 0, 0.1046], ["Sn", "6c", 0, 0, 0.3303]]}}, "notes_on_the_results": {"notes": ["Relaxed Fe₃Sn₂: space group R-3m, 10 atoms in the primitive cell, 15.44 Å³ per atom, 8.71 g/cm³", "Neighbours: Fe has 6 Fe (4 at 2.52 and 2 at 2.73 Å) and 5 Sn at 2.63 to 2.73 Å. Sn1 has 9 Fe (6 at 2.63 and 3 at 2.73 Å). Sn2 has 6 Fe (3 at 2.68 and 3 at 2.69 Å) and 3 Sn at 3.03 Å.", "Formation energy: −0.008 eV per atom, from hcp Fe (space group P6_3/mmc, antiferromagnetic in PBEsol, unlike the real metal; PBEsol puts this form 37 meV per atom lower than bcc Fe) and white Sn (space group I4_1/amd; PBEsol puts this form 26 meV per atom lower than grey Sn).", "Magnetism: ferromagnetic, with a net moment of 5.97 μB per formula unit (μ₀M = 0.901 T). The moments within atomic spheres, whose radii are about 0.4 of each atom's shortest bond and so grow with it, are Fe 2.07, Sn1 −0.07, Sn2 −0.05 μB.", "This is the lowest state found from 16 collinear starts. On the structure relaxed from parallel spins, rougher runs with fewer k-points give the states these energies in meV per Fe, by the share of Fe–Fe pairs that are opposed: parallel, 0; none at 2.52 Å, none at 2.73 Å and all at 4.42 Å, +13.9; none at 2.52 Å, 2/3 at 2.73 Å and 1/3 at 4.42 Å, +83; half at 2.52 Å, none at 2.73 Å and none at 4.42 Å, +117. With each relaxed and with the full k-points, the best other state lies 12.7 meV per Fe higher. The list leaves out further states, from +117 up.", "Band gap (PBEsol): none, so it is a metal. The density of states at the Fermi level, averaged over about 0.1 eV, is 0.52 per eV per atom. Its spin polarisation is 26%, in favour of the majority spin."]}, "run_times": {"this_calculation": ["PBEsol single point, 16 runs: from 9 s (10 atoms, 245 k-points, spin-polarised, light settings) to 63 s (10 atoms, 675 k-points, spin-polarised) on 4 vCPUs, summing to 6.7 min.", "PBEsol single point, 5 runs (20 atoms, spin-polarised): from 8 s (128 k-points, light settings) to 58 s (392 k-points) on 16 vCPUs, summing to 2.0 min.", "PBEsol relaxation, 3 runs (spin-polarised): from 8 s (20 atoms, 144 k-points, 4 steps) to 17 s (10 atoms, 245 k-points, 6 steps) on 16 vCPUs, summing to 35 s.", "PBEsol single point, with its SCF unconverged (10 atoms, 245 k-points, spin-polarised, light settings): 3.9 min on 4 vCPUs (Intel Xeon).", "PBEsol single point (10 atoms, 245 k-points, spin-polarised, light settings): 92 s on 16 vCPUs (Intel Xeon).", "PBEsol single point with band energies (10 atoms, 784 k-points, bands at 165 k-points, spin-polarised): 24 s on 16 vCPUs (Intel Xeon).", "Together these used 1.9 vCPU-hours."]}}